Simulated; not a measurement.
{"formula": "MoO(PO4)", "space_group": "Cc", "property": "Raman spectrum", "method": {"name": "harmonic modes at Γ, from force constants by displacements in r²SCAN+U, and Born charges and Raman tensors by perturbation theory in PBEsol, with Placzek's formula for a powder's areas at 532 nm and 300 K, off resonance", "program": "The DFT code, with our own scripts for the modes, their symmetries and their areas", "known_error": "In our tests on 11 magnets with a gap, ten of them with a U, half of 62 measured Raman lines were met within 1.2%, and nine in ten within 3.8%."}, "notes": ["Strongest means of largest area. Widths aren't calculated, and a narrow line may stand taller.", "At third order the DFT code takes a magnet only in a GGA without a U, whose gap is usually far too narrow, and the response may then be several times too large. So the lines' areas, the permittivity and any longitudinal frequency are unsettled, and nothing that rests on them counts as a value.", "Only a few kinds of bond are examined in naming a mode's motion, so it may also stretch others.", "Polar modes are given at their transverse frequencies, with only the Raman area that is scattered within about 15 cm⁻¹ of those. Their longitudinal and oblique waves scatter at other frequencies, and are left out of the lines, the total and the shares.", "Scattering by magnons is left out.", "The remaining notes are on the crystal's structure and ground state.", "The gap in r²SCAN+U may be too narrow, but a U on Mo or W can also open a gap in a crystal that is really a metal.", "r²SCAN+U can choose the wrong magnetic order, or give one to a crystal that really has none.", "A U can give moments to a compound with one d electron that really has none, as it does the metal SrVO₃, and VO₂, whose ions really pair."], "caution": "Some of these results are doubtful; see the notes after them.", "structure": {"cell": {"a": 7.456, "b": 7.125, "c": 7.38, "beta": 117.78}, "sites": [["Mo", "4a", 0, 0.2311, 0], ["P", "4a", 0.2071, 0.3667, 0.7092], ["O", "4a", 0.0513, 0.4933, 0.5417], ["O", "4a", 0.1019, 0.2342, 0.7935], ["O", "4a", 0.2131, 0.1681, 0.212], ["O", "4a", 0.3104, 0.2391, 0.6181], ["O", "4a", 0.3667, 0.4866, 0.8818]], "relaxed_in": "r²SCAN+U (U = 2.7 eV on Mo)", "starting_structure": "a calculated one from the Materials Project"}, "values": {"lines_allowed_by_symmetry": 39, "strongest_line_cm-1": null, "strongest_line_percent_of_area": null, "strongest_line_efficiency_1e-9_per_cm_per_sr": null, "total_efficiency_1e-9_per_cm_per_sr": null, "lines": [{"frequency_cm-1": 112, "symmetry": "A″", "area_percent_of_strongest": null, "kinetic_energy_and_motion": "O 86%"}, {"frequency_cm-1": 139, "symmetry": "A′", "area_percent_of_strongest": null, "kinetic_energy_and_motion": "Mo 60%, O 34%"}, {"frequency_cm-1": 143, "symmetry": "A″", "area_percent_of_strongest": null, "kinetic_energy_and_motion": "O 80%"}, {"frequency_cm-1": 147, "symmetry": "A″", "area_percent_of_strongest": null, "kinetic_energy_and_motion": "O 70%, Mo 23%"}, {"frequency_cm-1": 169, "symmetry": "A′", "area_percent_of_strongest": null, "kinetic_energy_and_motion": "O 98%"}, {"frequency_cm-1": 192, "symmetry": "A″", "area_percent_of_strongest": null, "kinetic_energy_and_motion": "O 62%, Mo 30%"}, {"frequency_cm-1": 197, "symmetry": "A′", "area_percent_of_strongest": null, "kinetic_energy_and_motion": "O 87%"}, {"frequency_cm-1": 217, "symmetry": "A″", "area_percent_of_strongest": null, "kinetic_energy_and_motion": "O 59%, Mo 30%"}, {"frequency_cm-1": 222, "symmetry": "A′", "area_percent_of_strongest": null, "kinetic_energy_and_motion": "O 73%, Mo 17%"}, {"frequency_cm-1": 262, "symmetry": "A″", "area_percent_of_strongest": null, "kinetic_energy_and_motion": "Mo 57%, O 43%"}, {"frequency_cm-1": 271, "symmetry": "A′", "area_percent_of_strongest": null, "kinetic_energy_and_motion": "O 89%"}, {"frequency_cm-1": 293, "symmetry": "A′", "area_percent_of_strongest": null, "kinetic_energy_and_motion": "O 83%, Mo 16%"}, {"frequency_cm-1": 296, "symmetry": "A″", "area_percent_of_strongest": null, "kinetic_energy_and_motion": "O 87%"}, {"frequency_cm-1": 298, "symmetry": "A′", "area_percent_of_strongest": null, "kinetic_energy_and_motion": "O 65%, P 26%"}, {"frequency_cm-1": 309, "symmetry": "A′", "area_percent_of_strongest": null, "kinetic_energy_and_motion": "O 64%, Mo 36%"}, {"frequency_cm-1": 327, "symmetry": "A″", "area_percent_of_strongest": null, "kinetic_energy_and_motion": "O 95%"}, {"frequency_cm-1": 355, "symmetry": "A″", "area_percent_of_strongest": null, "kinetic_energy_and_motion": "O 86%"}, {"frequency_cm-1": 371, "symmetry": "A′", "area_percent_of_strongest": null, "kinetic_energy_and_motion": "O 93%"}, {"frequency_cm-1": 402, "symmetry": "A″", "area_percent_of_strongest": null, "kinetic_energy_and_motion": "Mo 46%, O 45%"}, {"frequency_cm-1": 420, "symmetry": "A′", "area_percent_of_strongest": null, "kinetic_energy_and_motion": "O 86%"}, {"frequency_cm-1": 440, "symmetry": "A″", "area_percent_of_strongest": null, "kinetic_energy_and_motion": "O 92%"}, {"frequency_cm-1": 456, "symmetry": "A′", "area_percent_of_strongest": null, "kinetic_energy_and_motion": "O 99%"}, {"frequency_cm-1": 462, "symmetry": "A″", "area_percent_of_strongest": null, "kinetic_energy_and_motion": "O 95%"}, {"frequency_cm-1": 524, "symmetry": "A″", "area_percent_of_strongest": null, "kinetic_energy_and_motion": "O 54%, P 45%"}, {"frequency_cm-1": 538, "symmetry": "A′", "area_percent_of_strongest": null, "kinetic_energy_and_motion": "O 46%, P 39%, Mo 15%"}, {"frequency_cm-1": 604, "symmetry": "A′", "area_percent_of_strongest": null, "kinetic_energy_and_motion": "O 65%, P 29%"}, {"frequency_cm-1": 618, "symmetry": "A″", "area_percent_of_strongest": null, "kinetic_energy_and_motion": "O 66%, P 30%"}, {"frequency_cm-1": 623, "symmetry": "A′", "area_percent_of_strongest": null, "kinetic_energy_and_motion": "O 65%, P 32%"}, {"frequency_cm-1": 644, "symmetry": "A″", "area_percent_of_strongest": null, "kinetic_energy_and_motion": "O 65%, P 30%"}, {"frequency_cm-1": 886, "symmetry": "A′", "area_percent_of_strongest": null, "kinetic_energy_and_motion": "O 88%"}, {"frequency_cm-1": 968, "symmetry": "A″", "area_percent_of_strongest": null, "kinetic_energy_and_motion": "O 79%"}, {"frequency_cm-1": 978, "symmetry": "A′", "area_percent_of_strongest": null, "kinetic_energy_and_motion": "O 59%, P 41%; stretches P–O"}, {"frequency_cm-1": 990, "symmetry": "A′", "area_percent_of_strongest": null, "kinetic_energy_and_motion": "O 65%, P 35%; stretches P–O"}, {"frequency_cm-1": 995, "symmetry": "A″", "area_percent_of_strongest": null, "kinetic_energy_and_motion": "O 61%, P 39%; stretches P–O"}, {"frequency_cm-1": 1009, "symmetry": "A″", "area_percent_of_strongest": null, "kinetic_energy_and_motion": "O 67%, P 33%; stretches P–O"}, {"frequency_cm-1": 1025, "symmetry": "A′", "area_percent_of_strongest": null, "kinetic_energy_and_motion": "O 65%, P 35%; stretches P–O"}, {"frequency_cm-1": 1042, "symmetry": "A″", "area_percent_of_strongest": null, "kinetic_energy_and_motion": "O 97%; stretches P–O"}, {"frequency_cm-1": 1061, "symmetry": "A′", "area_percent_of_strongest": null, "kinetic_energy_and_motion": "O 99%; stretches P–O"}, {"frequency_cm-1": 1144, "symmetry": "A″", "area_percent_of_strongest": null, "kinetic_energy_and_motion": "O 72%, P 27%; stretches P–O"}], "optical_modes_by_where_symmetry_allows_them": {"Raman and infrared": "19A′ + 20A″"}, "mean_electronic_permittivity_in_PBEsol": null}, "ground_state": {"method": "r²SCAN+U", "program": "dft", "energy_above_hull_meV_per_atom": 6, "magnetic_order": "antiferromagnetic"}, "notes_on_the_results": {"notes": ["Those differ slightly, which adds to the error of any difference between the runs, and can by itself fail a check.", "By the unsettled areas, the line of largest area, at 143 cm⁻¹ and of symmetry A″, has an efficiency of 5947 × 10⁻⁹ per cm and steradian, and 15% of the area of all the transverse lines. Together, they have 40959 × 10⁻⁹ per cm and steradian.", "The line at 886 cm⁻¹ is 100% as strong as the strongest, so a small error could make them change places.", "In the vibration at 143 cm⁻¹, with the largest move of an atom taken as 0.1 Å, the first-order changes of length include −0.02 to +0.02 Å for Mo–O (1.69 to 2.00 Å long, and changing most at 1.99).", "For the three strongest lines by the unsettled areas, the sites with at least 15% of the kinetic energy are: O2 (33%), O5 (26%) and O3 (18%) in the A″ line at 143 cm⁻¹; O3 (87%) in the A′ line at 886 cm⁻¹; P (26%), O2 (26%) and O4 (22%) in the A′ line at 298 cm⁻¹. An element's sites are numbered in the structure's order.", "With a least direct gap of only 0.37 eV in PBEsol, the Raman strengths are rough, and in our test a gap of 1.2 eV gave ZnO the wrong strongest line. They grow fast as a gap narrows, so any error in the gap shows in them, and a laser of 2.33 eV that is near the real gap, or above it, gives other strengths, by resonance.", "A separate calculation of its harmonic spectrum, by frozen waves, found no imaginary mode at its own wavevectors.", "The remaining notes are on the crystal's structure and ground state.", "The crystal lies 6 meV per atom above another structure of this formula, one from the Materials Project in space group P4/n."]}, "run_times": {"this_property": ["r²SCAN+U finite-difference Γ-point phonons with their ground state (28 atoms, 48 k-points, spin-polarised): 9.8 min on 16 vCPUs (AMD EPYC).", "PBEsol single point (28 atoms, 36 k-points, spin-polarised): 24 s on 4 vCPUs (Intel Xeon).", "PBEsol DFPT Raman tensors and χ⁽²⁾ with their ground state (28 atoms, 36 k-points, 6×6×6 k-mesh for the field's response in a reduced basis, spin-polarised): 86 min on 16 vCPUs (Intel Xeon).", "PBEsol single point, 2 runs (28 atoms, spin-polarised): 22 s (48 k-points) and 66 s (120 k-points) on 16 vCPUs (Intel Xeon).", "PBEsol single point (28 atoms, 36 k-points, spin-polarised): 71 s on 4 vCPUs (Intel Xeon 6975P-C).", "PBEsol DFPT permittivity and Born charges with their ground state (28 atoms, 48 k-points, 6×6×6 k-mesh for the field's response in a reduced basis, spin-polarised): 7.0 min on 16 vCPUs (Intel Xeon).", "PBEsol single point with band energies, 2 runs (28 atoms, 120 k-points, spin-polarised): 68 s (bands at 19 k-points) and 3.0 min (bands at 122 k-points) on 16 vCPUs (Intel Xeon).", "Together these used 29 vCPU-hours."]}}